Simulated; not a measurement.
{"fragment": "CH3CH2CH2CH3", "formula": "C4H10", "face": "CsCl-type RuSi(110)", "about": "Part of a network of reactions for the thermal atomic layer deposition of RuSi on itself. The slab was cut from the crystal at rev-vdW-DF2's lattice (a = 2.931 Å), and is 6.3 Å thick, with its lowest 50% of atoms held and Ru and Si outermost. In rev-vdW-DF2 it had the lowest surface energy of 8 endings of 5 low-index faces that aren't polar, each in its smallest cell, at chemical potentials midway between those of the film's equilibria with its two neighbouring solids. In rev-vdW-DF2's tests of this slab with Cl, CO and an adatom, a finer k-mesh than the energies' moved an energy of adsorption by up to 0.03 eV (1.5%), a wider cell (where the site was the same) by 0.02 eV (1.1%), and more held layers by 0.04 eV (2.2%), where the percentages are of those energies' mean size. The film is taken to be this form of the crystal, though it may grow in another, or be amorphous.", "method": "Plane-wave PAW DFT. rev-vdW-DF2 made the structures and vibrations, from starts that learned potentials proposed, and r²SCAN+rVV10, optB88-vdW and RPBE are single points on those structures. optB88-vdW is close kin to rev-vdW-DF2, so their agreement shows little, and RPBE has no dispersion, so it binds large fragments too weakly. A star marks what is adsorbed. Each fragment is alone in its cell on a clean face, where a film that grows is crowded and rough. Energies are electronic, with no zero-point energy unless they say so. The slab is Ru32Si32, with its lowest 32 atoms held, in a cell of 0.97 nm² by 25 Å, with a dipole correction. Its k-mesh is 2×2 shifted for structures and 3×3 for energies, which are extrapolated from a Gaussian smearing of 0.2 eV. Each energy had a search for lower electronic states. rev-vdW-DF2's also tested for a magnet, and the other methods have spin only where it found one. Free molecules and solids were relaxed in rev-vdW-DF2 too, in cells and meshes of their own, and each method has one cutoff for them and the slab. Atoms count as bonded within 1.22 times the sum of their covalent radii plus 0.1 Å, and hollows of different stacking aren't told apart. Wavenumbers are with the slab held still, so by the reduced mass the stretch of a bond to one of its atoms is too low, by up to about half where that atom is much the lighter.", "search": "The learned potential PET-MAD relaxed 112 starts, which were made by docking it at random sites. It then tried 64 changes to the lowest. Another learned potential relaxed 144 more starts. DFT relaxed 5 of the proposed structures.", "known_errors": ["Against 9 binding energies of H, O and small molecules on Ru, Rh and Ir, derived from measurements, the mean absolute error was 0.33 eV (29% of the mean size) in rev-vdW-DF2, 0.49 (43%) in r²SCAN+rVV10, 0.33 (29%) in optB88-vdW and 0.29 (25%) in RPBE. In rev-vdW-DF2, all of them were too strong. RPBE's error is mostly that of NH₃ and two alkanes, which it binds too weakly or not at all. In rev-vdW-DF2, 7 differences between them of over 0.2 eV (0.61 on average) were 25% off, and 100% had the right sign. So rev-vdW-DF2 missed our pass mark (0.2 eV and 25%, with differences under 50% off and 85% right in sign). Trends between faces are barely tested. No measured case had a halogen, a precursor or a large ligand, or was on Mo or a compound.", "A random 75 early fragments were searched again, about three times as hard and from another seed. In rev-vdW-DF2 that found a state over 0.1 eV lower (3% of a mean formation energy) in 6 of them, by at most 0.8 eV. The larger ones among them had had about 50 to 65 starts on PET-MAD, where later ones have 112."], "adsorption_energy_eV": {"reaction": "CH3CH2CH2CH3(g) → CH3CH2CH2CH3*", "rev-vdW-DF2": -0.46, "r²SCAN+rVV10": -0.55, "optB88-vdW": -0.53, "RPBE": 0.33, "range": "0.88 eV, 188% of their mean size (0.09 eV without RPBE)", "signs": "differ, but only by RPBE's"}, "formation_energy_eV": {"reaction": "4 CH4(g) → CH3CH2CH2CH3* + 3 H2(g)", "rev-vdW-DF2": 1.5, "r²SCAN+rVV10": 1.67, "optB88-vdW": 1.43, "RPBE": 2.71, "range": "1.28 eV, 70% of their mean size (0.24 eV without RPBE)", "signs": "agree"}, "desorption": {"about": "Whole, by detailed balance with an ideal gas, assuming that every collision sticks with no barrier, on 15 sites a nm². It may react sooner. The adsorbate's atoms vibrate harmonically on a rigid slab, with imaginary modes and those under 50 cm⁻¹ raised to that, which understates the entropy of what is loosely bound.", "°C": [200, 300, 400], "rev-vdW-DF2_zero_point_change_on_adsorbing_eV": -0.03, "free_energy_of_adsorption_at_10_Pa_eV": {"rev-vdW-DF2": [0.67, 0.91, 1.14], "r²SCAN+rVV10": [0.58, 0.82, 1.05], "optB88-vdW": [0.6, 0.84, 1.07]}, "log10_rate_constant_per_s": {"rev-vdW-DF2": [11.2, 11.9, 12.4], "r²SCAN+rVV10": [10.2, 11.2, 11.8], "optB88-vdW": [10.5, 11.3, 11.9], "range": [1.0, 0.7, 0.6]}, "unbound_at_this_structure_or_too_weakly_bound_for_a_rate_in": ["RPBE"]}, "in_rev-vdW-DF2": {"bonded": "no bond to the slab", "bonds_to_the_slab_Å": "none, and the nearest contact is 2.16 Å", "own_bonds_Å": {"C1–C5": 1.52, "C5–C8": 1.52, "C8–C11": 1.52}, "bader_charge_e": -0.0, "bader_charges_e": {"C1": 0.02, "C5": 0.05, "C8": 0.06, "C11": 0.02}, "work_function_eV": {"clean": 5.14, "with_it": 4.57}, "largest_move_of_a_slab_atom_Å": 0.04, "wavenumbers_cm-1": "27 47 51 88 102 137 172 234 265 274 421 688 768 824 914 948 1004 1049 1126 1145 1193 1251 1270 1334 1337 1350 1361 1392 1421 1432 1437 1443 2565 2746 2902 2925 2928 2939 2963 2989 2996 3012", "poses_and_their_eV_above_it_on_the_structures_mesh": [["no bond to the slab", 0.0], ["no bond to the slab", 0.03]], "structure_Å": "C1 0.00 0.00 3.55; H2 -0.03 -0.11 4.64; H3 0.81 -0.64 3.17; H4 -0.95 -0.39 3.14; C5 0.22 1.46 3.17; H6 -0.62 2.09 3.52; H7 0.16 1.55 2.04; C8 1.55 2.03 3.62; H9 2.37 1.45 3.15; H10 1.66 1.86 4.71; C11 1.72 3.51 3.31; H12 1.66 3.69 2.21; H13 0.92 4.12 3.77; H14 2.69 3.90 3.64"}, "run_times": ["a search for a fragment's poses with the learned potential PET-MAD (78 atoms): 458 s on 16 vCPUs (AMD EPYC).", "relaxations with a learned potential, and not DFT (78 atoms): 28 s on one shared H100.", "rev-vdW-DF2 relaxation of a slab, 6 runs (64 to 78 atoms): 22 to 165 s each on 16 vCPUs (AMD EPYC).", "rev-vdW-DF2 single point on a slab, with a search for lower electronic states, 3 runs (64 to 78 atoms): 13 to 178 s each on 16 vCPUs (AMD EPYC).", "r²SCAN+rVV10 single point on a slab, with a search for lower electronic states, 2 runs (64 to 78 atoms): 79 to 98 s each on 16 vCPUs (AMD EPYC).", "optB88-vdW single point on a slab, with a search for lower electronic states, 2 runs (64 to 78 atoms): 22 to 43 s each on 16 vCPUs (AMD EPYC).", "RPBE single point on a slab, with a search for lower electronic states, 2 runs (64 to 78 atoms): 19 to 22 s each on 16 vCPUs (AMD EPYC).", "rev-vdW-DF2 force constants of an adsorbate by finite differences in the DFT code, 3 runs (78 atoms): 320 to 343 s each on 16 vCPUs (AMD EPYC, Intel Xeon)."]}